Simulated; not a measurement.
{"formula": "Na5CaH7", "space_group": "Cmcm", "property": "refractive index and optical absorption", "method": {"name": "r²SCAN by independent particles, moved to HSE06's gap, without excitons, local fields, phonons or spin–orbit coupling", "program": "dft", "known_error": "In our tests on 54 crystals with direct gaps over 1.2 eV, it missed the refractive index measured below the gap by 3% on average, while Abbe numbers were about a quarter too high, and absorption near the edge was often only half the measured."}, "notes": ["Coordinates of k are in the reciprocal axes of the conventional cell.", "The remaining notes are on the crystal's structure and ground state.", "The gap in r²SCAN is typically 20 to 30% too narrow, by our tests."], "structure": {"cell": {"a": 3.343, "b": 11.118, "c": 19.085}, "sites": [["Na", "4a", 0, 0, 0], ["Na", "8f", 0, 0.2753, 0.0759], ["Na", "8f", 0, 0.4569, 0.6515], ["Ca", "4c", 0, 0.8032, 0.25], ["H", "4c", 0, 0.4375, 0.25], ["H", "8f", 0, 0.0942, 0.6189], ["H", "8f", 0, 0.1975, 0.1833], ["H", "8f", 0, 0.3656, 0.5369]], "relaxed_in": "r²SCAN", "starting_structure": "a calculated one from the Alexandria database"}, "values": {"refractive_index_at_long_wavelengths": 1.7, "electronic_permittivity": 2.87, "refractive_index_at_589_nm": 1.75, "refractive_index_at_589_nm_by_polarisation": {"along a": 1.75, "along b": 1.74, "along c": 1.75}, "birefringence_at_long_wavelengths": 0.01, "birefringence_at_589_nm": 0.008, "abbe_number": 20, "onset_of_direct_absorption_at_1_per_μm_eV": 4.91, "onset_above_band_gap_eV": 0.72, "onset_of_direct_absorption_at_10_per_μm_eV": 5.45, "direct_absorption_at_589_nm_per_μm": 0, "efficiency_of_an_ideal_solar_cell_0.5_μm_thick_by_direct_absorption_percent": 0.0}, "ground_state": {"method": "r²SCAN", "program": "dft", "energy_above_hull_meV_per_atom": 31, "magnetic_order": "none"}, "notes_on_the_results": {"notes": ["Every transition is moved up by 0.63 eV, which makes the least direct gap 4.37 eV, as in HSE06. The band gap in HSE06 is 4.19 eV, and without phonons nothing is absorbed between the two.", "The transition across r²SCAN's least direct gap, at a point near k = (0, 0, 0.17), is weak: its Kane energy 2|p|²/m is 0.02 eV, as a mean over polarisations (0.00 along a, 0.00 along b and 0.07 along c). The first transition at that point whose mean Kane energy is 1 eV or more lies 0.80 eV higher.", "Direct absorption that is under 1 per μm, but can still matter in a thick piece, begins at the least direct gap of 4.37 eV.", "Some polarisation reaches 1 per μm at 4.72 eV, and at 5.19 eV all of them do, a spread of 0.47 eV. By axis, it is first reached at 5.19 eV along a, 4.72 eV along b and 5.09 eV along c.", "Up to 11 eV, the mean ε₂, smoothed by 0.1 eV, has a peak of 7.5 at 6.0 eV.", "The onsets share the error of HSE06's gap. In our tests on crystals other than halides to which it gave 4 to 6 eV, HSE06 missed 14 measured band gaps by 0.4 eV on average, nearly always too narrow, and 28 edges of absorption by as much, either way."]}, "run_times": {"this_property": ["HSE06 single point with band energies (26 atoms, 20 k-points, bands at 5 k-points): 17 s on 16 vCPUs (Intel Xeon).", "r²SCAN single point with independent-particle optics (26 atoms, 48 k-points, 24-point k-mesh for the optics, 149 bands, k·p interpolation between the k-points): 83 s on 4 vCPUs (Intel Xeon).", "r²SCAN single point with independent-particle optics (26 atoms, 48 k-points, 1 k-point for the optics, 55 empty bands): 21 s on 4 vCPUs (Intel Xeon).", "Together these used 11 vCPU-minutes."]}}